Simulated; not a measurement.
{"formula": "Ac3Ni2MnO9", "space_group": "P-3m1", "property": "band gap", "method": {"name": "HSE06, without phonons or spin–orbit coupling", "program": "dft", "known_error": "In our tests HSE06 and r²SCAN disagreed on which magnets are half-metals, as on Co₂MnSi and Co₂FeSi, and we have no test of one spin's gap against measurement."}, "notes": ["HSE06 exaggerates a metal's splitting of the spins, and can make a half-metal of one that really has no such gap, or no moments.", "The calculation keeps the crystal's symmetry, so it could miss a gap that needs orbitals or charges to order, or atoms to pair.", "The remaining notes are on the crystal's structure and ground state.", "r²SCAN+U can choose the wrong magnetic order, or give one to a crystal that really has none."], "caution": "The crystal's structure or ground state is in some doubt; see the notes after the results.", "structure": {"cell": {"a": 5.541, "c": 6.801}, "sites": [["Ni", "2d", "1/3", "2/3", 0.3316], ["Mn", "1a", 0, 0, 0], ["Ac", "1b", 0, 0, 0.5], ["Ac", "2d", "1/3", "2/3", 0.8274], ["O", "3f", 0.5, 0, 0.5], ["O", "6i", 0.1625, 0.8375, 0.1619]], "relaxed_in": "r²SCAN+U (U = 2.4 eV on Ni and 1.7 eV on Mn)", "starting_structure": "a calculated one from the Alexandria database"}, "values": {"band_gap_eV": 0.0, "gap_of_one_spin_eV": 4.35, "sizes_of_the_largest_moments_within_atomic_spheres_μB": {"Mn": 2.8, "Ni": 1.46}}, "ground_state": {"method": "r²SCAN+U", "program": "dft", "energy_above_hull_meV_per_atom": 9, "band_gap_eV": 0.0, "band_gap_with_spin_orbit_eV": 0.0, "magnetic_order": "ferromagnetic"}, "notes_on_the_results": {"notes": ["It is a half-metal in HSE06: the minority spin has a gap of 4.35 eV, with the Fermi level about 1.6 eV above the gap's lower edge.", "In r²SCAN+U it is a half-metal too.", "The remaining notes are on the crystal's structure and ground state.", "The crystal comes out as a metal with its U, which suits insulators: a U favours moments, and an order of charges or orbitals that would open a gap can be missed."]}, "run_times": {"this_property": ["HSE06 single point with band energies, 2 runs (15 atoms, 100 k-points, bands at 6 k-points, spin-polarised): 72 s to 3.1 min each on 32 vCPUs.", "PBEsol+U single point, 6 runs (15 atoms, 18 k-points, spin-polarised): 15 to 21 s each on 4 vCPUs (Intel Xeon), summing to 1.9 min.", "PBEsol+U search for the lowest filling of the orbitals (15 atoms, 18 k-points, spin-polarised, light settings): 27 s on 4 vCPUs (Intel Xeon).", "Together these used 2.4 vCPU-hours."]}}